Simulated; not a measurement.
{"formula": "K3Pu2ZrSe6", "space_group": "C2/m", "property": "relaxed structure and formation energy", "method": {"name": "r²SCAN+rVV10", "program": "dft", "known_error": "On compounds of Pa to Cm in our tests, with or without rVV10, it missed over 50 measured formation enthalpies by 0.07 to 0.08 eV per atom and 147 volumes by 2.2% on average."}, "notes": ["A learned potential took the relaxation's first steps, and DFT finished it. No distortion of lower symmetry was looked for, except any that an order of spins or orbitals brings, so the crystal may be unstable against one.", "The values with spin–orbit coupling rest on a further run, with no atom moved and the spins started along c. All the others leave it out. With Pa to Cm we haven't tested the coupling's effect on the formation energy against measurement, and it can differ much between functionals and between programs.", "The hull is built from a list of measured and predicted phases of these elements, in the same method. Most of those were relaxed by a learned potential and then loosely by DFT, which in a few left the potential's cell as it was.", "In our tests the cohesive energies of 22 transition metals missed by 0.4 eV per atom on average, and a compound carries its elements' errors in proportion.", "In our tests the cohesive energies of Th to Cm missed by up to 1 eV per atom.", "The density takes Pu's mass number as 244.", "The states at the Fermi level are averaged over about 0.1 eV.", "A label such as K1 counts that element's sites, in the structure's order.", "The formation energy is relative to bcc K, distorted δ-Pu (not its usual form, antiferromagnetic in r²SCAN+rVV10, unlike the real metal), ω-Zr (lower in r²SCAN+rVV10 than its usual form) and trigonal Se.", "Our list of phases has no other structure of this formula, so none was compared.", "A partly filled 5f shell has several states in r²SCAN, and a calculation can end in one that is up to 0.1 eV per atom above the lowest, with another gap and another ranking of the magnetic orders. In our tests, r²SCAN's volumes for metals with moments on plutonium ran from 6% too small to 10% too large.", "The moments on plutonium are the spins alone, without the orbital moment, which opposes the spin and is usually as large or larger. The real moments on plutonium, and their order, may be quite different, and in many such metals they vanish. With five 5f electrons plutonium's real moment is about 1 μB at most, and with six it is zero, so a larger spin here doesn't mean a larger real moment.", "Plutonium has no stable isotope, so this crystal is radioactive.", "DFT can miss strong correlation in the 5f bands of plutonium, so the real states at the Fermi level may be quite different.", "r²SCAN+rVV10 can give a metal moments that are too large, or that the real one lacks, and can choose the wrong order."], "caution": "Some of these results are doubtful; see the notes after them.", "structure": {"cell": {"a": 7.198, "b": 12.627, "c": 7.925, "beta": 108.01}, "sites": [["K", "2a", 0, 0, 0], ["K", "4g", 0, 0.3288, 0], ["Pu", "4h", 0, 0.1657, 0.5], ["Zr", "2d", 0, 0.5, 0.5], ["Se", "4i", 0.2545, 0, 0.7093], ["Se", "8j", 0.2255, 0.3437, 0.7072]], "relaxed_in": "r²SCAN+rVV10", "before_relaxation": {"source": "a calculated one from the Alexandria database", "space_group": "C2/m", "cell": {"a": 7.241, "b": 12.544, "c": 8.046, "beta": 107.51}, "sites": [["K", "2a", 0, 0, 0], ["K", "4g", 0, 0.3306, 0], ["Pu", "4h", 0, 0.1664, 0.5], ["Zr", "2d", 0, 0.5, 0.5], ["Se", "4i", 0.2516, 0, 0.7044], ["Se", "8j", 0.2266, 0.3415, 0.7041]]}}, "values": {"formation_energy_eV_per_atom": -1.746, "energy_above_hull_meV_per_atom": 9, "cohesive_energy_eV_per_atom": 4.44, "band_gap_eV": 0.0, "states_at_fermi_level_per_eV_per_atom": 0.46, "unenhanced_sommerfeld_coefficient_mJ_per_K2_per_mol_of_atoms": 1.09, "density_g_per_cm3": 5.67, "volume_Å3_per_atom": 28.54, "magnetic_order": "ferromagnetic", "kind_of_order_is_decided_in_this_method": false, "net_moment_μB_per_formula_unit": 11.0, "formation_energy_with_spin_orbit_eV_per_atom": -1.727, "band_gap_with_spin_orbit_eV": 0.0, "states_at_fermi_level_with_spin_orbit_per_eV_per_atom": 0.45, "dimensions_of_bonding": 3, "is_polar": false, "nearest_neighbours_Å": {"Zr–Se": 2.75, "Pu–Se": 2.93, "K–Se": 3.22}, "neighbours": {"K1": "6 Se (4 at 3.22 and 2 at 3.36 Å) [KSe₆ octahedron, angles 76 to 104°]", "K2": "6 Se (2 at 3.22, 2 at 3.25 and 2 at 3.35 Å) [KSe₆ octahedron, angles 75 to 103°]", "Pu": "6 Se (2 at 2.93, 2 at 2.94 and 2 at 2.96 Å) [PuSe₆ octahedron, angles 81 to 95°]", "Zr": "6 Se (4 at 2.75 and 2 at 2.77 Å) [ZrSe₆ octahedron]", "Se1": "1 Zr at 2.77 Å, 2 Pu at 2.93 Å and 3 K (2 at 3.25 and 1 at 3.36 Å)", "Se2": "1 Zr at 2.75 Å, 2 Pu at 2.94 and 2.96 Å and 3 K (2 at 3.22 and 1 at 3.35 Å)"}, "lowest_mixture_of_other_formulas": [{"formula": "KPuSe2", "space_group": "R-3m", "share_of_atoms": 0.667, "formation_energy_eV_per_atom": -1.837, "structure_is_from": "Alexandria"}, {"formula": "K2ZrSe3", "space_group": "C2/m", "share_of_atoms": 0.25, "formation_energy_eV_per_atom": -1.59, "structure_is_by_analogy": true}, {"formula": "ZrSe", "space_group": "P-6m2", "share_of_atoms": 0.083, "formation_energy_eV_per_atom": -1.592, "structure_is_from": "the Materials Project"}], "energy_above_that_mixture_meV_per_atom": 9}, "notes_on_the_results": {"notes": ["Through its 6 Se, Pu shares edges with 3 Pu and 3 Zr. Through its 6 Se, Zr shares edges with 6 Pu. That count leaves out K.", "The magnetic order is undecided, since the lowest states are too close to rank with confidence."]}, "run_times": {"relaxation_and_ground_state": ["The learned potential PET-OMat, first guess at the structure, which DFT may not use (12 atoms): 10 s on 4 vCPUs (AMD EPYC).", "r²SCAN+rVV10 single point (12 atoms, 30 k-points, spin-polarised): 4.5 min on 4 vCPUs (AMD EPYC).", "r²SCAN+rVV10 single point, 17 runs (spin-polarised): from 34 s (12 atoms, 100 k-points, light settings) to 5.1 min (24 atoms, 192 k-points) on 16 vCPUs, summing to 34 min.", "r²SCAN+rVV10 single point, 2 runs (spin-polarised): 48 min (48 atoms, 96 k-points) and 53 min (24 atoms, 192 k-points) on 32 vCPUs (Intel Xeon).", "r²SCAN+rVV10 relaxation, 2 runs (spin-polarised): 6.7 min (12 atoms, 108 k-points, 6 steps) and 12 min (48 atoms, 30 k-points, 5 steps) on 16 vCPUs.", "r²SCAN+rVV10 relaxation (24 atoms, 75 k-points, spin-polarised, 7 steps): 63 min on 32 vCPUs (Intel Xeon).", "r²SCAN+rVV10 relaxation, with its SCF unconverged (24 atoms, 75 k-points, spin-polarised): 5.6 min on 16 vCPUs (AMD EPYC).", "r²SCAN+rVV10 single point, with its SCF unconverged (24 atoms, 192 k-points, spin-polarised): 27 min on 16 vCPUs (Intel Xeon).", "r²SCAN+rVV10 single point with band energies, 3 runs (12 atoms, 384 k-points, spin-polarised): from 3.3 min (bands at 21 k-points) to 3.7 min (bands at 10 k-points) on 16 vCPUs (Intel Xeon), summing to 11 min.", "r²SCAN+rVV10 single point with density of states (12 atoms, 4×4×4 k-mesh, 8×8×8 k-mesh for the density of states, spin-polarised): 45 s on 16 vCPUs (AMD EPYC).", "r²SCAN+rVV10+SOC single point with density of states (12 atoms, 4×4×4 k-mesh, 8×8×8 k-mesh for the density of states): 6.9 min on 16 vCPUs (AMD EPYC).", "Together these used 115 vCPU-hours."]}}